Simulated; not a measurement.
{"formula": "Na2Ta4O11", "space_group": "R-3c", "property": "an insulator's quasiparticle gap, as photoemission measures it", "method": {"name": "a repeat of G₀W₀, starting from the crystal as relaxed in r²SCAN", "program": "VASP 6.6.1", "settings": {"start": "r²SCAN"}, "as_run": ["G₀W₀ was repeated only on a coarser k-mesh and with the smaller bases, with no estimate of the repeat's own error. The corrections for finer meshes and for the largest basis are our DFT code's in both results, and are unchecked."], "by_quantity": ["band gap, least direct gap: G₀W₀ from r²SCAN"], "the_first_calculation_in_general": "One step of many-body perturbation theory corrects a starting functional's band edges for screened exchange and correlation. Excitons, phonons and spin–orbit coupling, which usually lower absorption edges, are left out. Started from r²SCAN it averaged 0.1 eV above 24 simple solids' measured gaps, and started from HSE06 0.3, scattering by 0.2. From r²SCAN, shallow filled d levels left gaps too narrow, by 1.4 eV in CuCl and 0.5 in ZnO, probably partly because our basis is incomplete. Our DFT code calculates the quasiparticle levels. Our own scripts extrapolate them in plane waves and k-points, interpolate the corrections onto the crystal's denser bands, and for heavy atoms may estimate spin–orbit coupling from its effect in r²SCAN."}, "notes": ["VASP repeated G₀W₀ from r²SCAN on the ground state's structure, with its own PAW files, on 4 k-points. VASP also repeated the runs that extrapolate the basis, up to a cutoff of 165 eV in the screening, on a coarse mesh. The corrections for finer meshes and higher cutoffs are our DFT code's."], "caution": "Some of these results are doubtful; see the notes after them.", "structure": {"cell": {"a": 6.212, "c": 36.685}, "sites": [["Na", "12c", 0, 0, 0.1655], ["Ta", "6b", 0, 0, 0], ["Ta", "18e", 0.3633, 0, 0.25], ["O", "12c", 0, 0, 0.0939], ["O", "18e", 0.752, 0, 0.25], ["O", "36f", 0.0319, 0.2775, 0.5307]], "relaxed_in": "r²SCAN", "starting_structure": "a measured one from the Crystallography Open Database"}, "values": {"band_gap_by_G₀W₀_from_r²SCAN_in_eV": 5.41, "least_direct_gap_by_G₀W₀_from_r²SCAN_in_eV": 5.51, "excess_of_the_least_direct_gap_over_the_band_gap_by_G₀W₀_from_r²SCAN_in_eV": 0.1}, "notes_on_the_results": {"notes": ["Band gap by G₀W₀: 5.41 eV with VASP's runs in place of those of our DFT code, against 5.39 from our DFT code alone. The least direct gap is 5.51 eV, against 5.49.", "G₀W₀ was repeated only on a coarser k-mesh and with the smaller bases, with no estimate of the repeat's own error. The corrections for finer meshes and for the largest basis are our DFT code's in both results, and are unchecked."]}, "run_times": {"this_calculation": ["VASP, G₀W₀@r²SCAN quasiparticle energies with their ground state, 2 runs (34 atoms, 4 k-points): 15 min (1,136 bands, 105 eV screening cutoff) and 22 min (1,056 bands, 100 eV screening cutoff) on 16 vCPUs.", "VASP, G₀W₀@r²SCAN quasiparticle energies with their ground state (34 atoms, 4 k-points, 2,100 bands, 165 eV screening cutoff): 28 min on 60 vCPUs (AMD EPYC).", "Together these used 38 vCPU-hours."]}}